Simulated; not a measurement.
{"formula": "Zr3ZnAl3", "space_group": "C2/m", "property": "plasma frequency and Fermi velocity", "method": {"name": "r²SCAN", "program": "The DFT code and BoltzTraP2 26.3.1", "known_error": "In our tests on 28 metals, its plasma frequencies missed the measured ones by 13% in the median and were mostly too high, most of all in the magnets Fe and FeSn, at 1.7 and 2.6 times the measured."}, "notes": ["BoltzTraP2 interpolated the bands from 264 irreducible k-points. The sums over the Fermi surface are at 300 K, without spin–orbit coupling. The plasma frequency is Drude's, unscreened. All electrons are taken to have one mean free path λ, which isn't calculated. Correlations that make electrons heavier are left out."], "caution": "The crystal's structure or ground state is in some doubt; see the notes after the results.", "values": {"plasma_frequency_eV": 4.17, "rms_fermi_velocity_1e5_m_per_s": 4.86, "resistivity_times_mean_free_path_1e-16_ohm_m2": 14.1, "lowest_plasma_frequency_eV": 2.43, "highest_plasma_frequency_eV": 5.92, "resistivity_times_mean_free_path_along_best_axis_1e-16_ohm_m2": 7.19, "resistivity_times_mean_free_path_along_worst_axis_1e-16_ohm_m2": 37.6}, "structure": {"cell": {"a": 10.826, "b": 3.478, "c": 14.687, "beta": 107.74}, "sites": [["Zr", "4i", 0.0061, 0, 0.1295], ["Zr", "4i", 0.1286, 0, 0.4259], ["Zr", "4i", 0.2514, 0, 0.7308], ["Zn", "4i", 0.2897, 0, 0.1283], ["Al", "4i", 0.3606, 0, 0.9705], ["Al", "4i", 0.3965, 0, 0.4239], ["Al", "4i", 0.4819, 0, 0.2772]], "relaxed_in": "r²SCAN", "starting_structure": "a calculated one from the Alexandria database"}, "ground_state": {"method": "r²SCAN", "program": "dft", "energy_above_hull_meV_per_atom": 75, "magnetic_order": "none"}, "notes_on_the_results": {"notes": ["The plasma frequency is 5.92 eV along b, 3.36 at 3° from a and 2.43 at 3° from the normal to the ab plane, with a root mean square of 4.17. On their own k-mesh, these sums have 0.53 states per eV and atom at the Fermi level.", "The resistivity times λ is 7.19 × 10⁻¹⁶ Ω m² along b, 21.2 at 2° from a and 37.6 at 2° from the normal to the ab plane, with a harmonic mean of 14.1.", "The remaining notes are on the crystal's structure and ground state.", "Started from a learned potential's guess instead, DFT relaxes the crystal into another form, with space group C2/m and 19.02 Å³ per atom, which is 13 meV per atom lower, and which the energy above the hull doesn't count."]}, "run_times": {"this_property": ["r²SCAN single point with band energies, 3 runs (14 atoms, 216 k-points): from 11 s (bands at 91 k-points) to 27 s (bands at 320 k-points) on 16 vCPUs (AMD EPYC), summing to 62 s.", "BoltzTraP2, band interpolation and Boltzmann transport, 2 runs (14 atoms, 10 bands): 4 s (91 irreducible k-points) and 5 s (264 irreducible k-points) on 4 vCPUs (AMD EPYC).", "Together these used 17 vCPU-minutes."]}}